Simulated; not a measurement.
{"series": "O (between the sites) paired with another guest in Al", "what_changes": "the other guest", "about": "These values are gathered from the members' own records, and the series may have further members that aren't given here. A pair of members is compared in the methods that have both. The methods disagree on it if two put it in opposite orders, each by more than any stated margin, and it's otherwise too close to tell if one is within that margin. Signs are counted likewise. A percentage is null where the mean size is within the margin. Agreement between methods doesn't show that they're right.", "quantities": [{"quantity": "the greatest binding energy among the forms calculated, positive where the two attract, in eV", "methods_and_checks": ["Plane-wave PAW DFT in VASP 6.6.1, at 0 K and with no zero-point energy, in one periodic supercell of the ideal crystal. The learned potential PET-MAD proposed starts, and r²SCAN relaxed them. PBEsol and RPBE are single points on those structures, scaled to each one's own volume, and might themselves prefer others. r²SCAN is corrected to a denser k-mesh, on which the other two ran self-consistently. All three share r²SCAN's correction for elastic images. Against five measured pairs of substitutional metals in Cu and Ag, r²SCAN's mean error is 0.03 eV (29%), and it missed our mark on their differences, so close members may be out of order. It binds six measured pairs with interstitial guests in Nb and Ta 8 to 80% too weakly, which met our mark for two interstitials, and missed it for an interstitial with a substitutional guest. Compounds haven't been checked. In three tests in Al and Cu, a larger cell moved r²SCAN's values by 0.001 to 0.08 eV (2 to 60%)."], "members": [{"member": "B (between the sites)", "note": "r²SCAN's are 3.22 Å apart.", "r²SCAN": 0.202, "PBEsol": 0.15, "RPBE": 0.152}, {"member": "Co (in place of Al)", "note": "r²SCAN's are 3.37 Å apart. Its own record lists doubts.", "r²SCAN": 0.037, "PBEsol": 0.027, "RPBE": 0.01}, {"member": "Cu (in place of Al)", "note": "r²SCAN's are 3.33 Å apart. Its own record lists doubts.", "r²SCAN": 0.029, "PBEsol": 0.02, "RPBE": 0.012}, {"member": "F (off-centre in a vacancy of Al)", "note": "r²SCAN's are 2.33 Å apart. Its own record lists doubts.", "r²SCAN": 0.353, "PBEsol": 0.292, "RPBE": 0.273}, {"member": "H (between the sites)", "note": "r²SCAN's are 2.22 Å apart.", "r²SCAN": 0.171, "PBEsol": 0.12, "RPBE": 0.123}, {"member": "Mg (in place of Al)", "note": "r²SCAN's are 1.96 Å apart. Its own record lists doubts.", "r²SCAN": 0.221, "PBEsol": 0.183, "RPBE": 0.199}, {"member": "Mn (in place of Al)", "note": "r²SCAN's are 4.35 Å apart. Its own record lists doubts.", "r²SCAN": 0.038, "PBEsol": 0.037, "RPBE": 0.026}, {"member": "Mo (in place of Al)", "note": "r²SCAN's are 4.31 Å apart. Its own record lists doubts.", "r²SCAN": 0.051, "PBEsol": 0.047, "RPBE": 0.042}, {"member": "N (between the sites)", "note": "r²SCAN's are 2.75 Å apart. Its own record lists doubts.", "r²SCAN": 0.374, "PBEsol": 0.302, "RPBE": 0.297}, {"member": "O (between the sites)", "note": "r²SCAN's are 2.68 Å apart. Its own record lists doubts.", "r²SCAN": 0.322, "PBEsol": 0.264, "RPBE": 0.263}, {"member": "P (in place of Al)", "note": "r²SCAN's are 3.18 Å apart.", "r²SCAN": 0.125, "PBEsol": 0.088, "RPBE": 0.111}, {"member": "Ru (in place of Al)", "note": "r²SCAN's are 3.37 Å apart. Its own record lists doubts.", "r²SCAN": 0.066, "PBEsol": 0.043, "RPBE": 0.033}, {"member": "S (off-centre in a vacancy of Al)", "note": "r²SCAN's are 3.01 Å apart. Its own record lists doubts.", "r²SCAN": 0.352, "PBEsol": 0.255, "RPBE": 0.262}, {"member": "Si (in place of Al)", "note": "r²SCAN's are 3.29 Å apart. Its own record lists doubts.", "r²SCAN": 0.041, "PBEsol": 0.022, "RPBE": 0.021}, {"member": "Ta (in place of Al)", "note": "r²SCAN's are 4.31 Å apart. Its own record lists doubts.", "r²SCAN": 0.084, "PBEsol": 0.088, "RPBE": 0.082}, {"member": "Ti (in place of Al)", "note": "r²SCAN's are 4.33 Å apart. Its own record lists doubts.", "PBEsol": 0.093, "RPBE": 0.082}, {"member": "W (in place of Al)", "note": "r²SCAN's are 4.31 Å apart. Its own record lists doubts.", "r²SCAN": 0.048, "PBEsol": 0.044, "RPBE": 0.041}]}, {"quantity": "the binding energy of the closest form calculated (r²SCAN's lowest of any within 0.15 Å of the least distance), positive where the two attract, in eV", "methods_and_checks": ["Plane-wave PAW DFT in VASP 6.6.1, at 0 K and with no zero-point energy, in one periodic supercell of the ideal crystal. The learned potential PET-MAD proposed starts, and r²SCAN relaxed them. PBEsol and RPBE are single points on those structures, scaled to each one's own volume, and might themselves prefer others. r²SCAN is corrected to a denser k-mesh, on which the other two ran self-consistently. All three share r²SCAN's correction for elastic images. Against five measured pairs of substitutional metals in Cu and Ag, r²SCAN's mean error is 0.03 eV (29%), and it missed our mark on their differences, so close members may be out of order. It binds six measured pairs with interstitial guests in Nb and Ta 8 to 80% too weakly, which met our mark for two interstitials, and missed it for an interstitial with a substitutional guest. Compounds haven't been checked. In three tests in Al and Cu, a larger cell moved r²SCAN's values by 0.001 to 0.08 eV (2 to 60%)."], "members": [{"member": "B (between the sites)", "note": "r²SCAN's are 2.62 Å apart.", "r²SCAN": -0.564, "PBEsol": -0.514, "RPBE": -0.496}, {"member": "Co (in place of Al)", "note": "r²SCAN's are 2.10 Å apart. Its own record lists doubts.", "r²SCAN": -0.332, "PBEsol": -0.385, "RPBE": -0.376}, {"member": "Cu (in place of Al)", "note": "r²SCAN's are 2.17 Å apart. Its own record lists doubts.", "r²SCAN": -0.288, "PBEsol": -0.299, "RPBE": -0.278}, {"member": "F (off-centre in a vacancy of Al)", "note": "r²SCAN's are 2.33 Å apart. Its own record lists doubts.", "r²SCAN": 0.353, "PBEsol": 0.292, "RPBE": 0.273}, {"member": "H (between the sites)", "note": "r²SCAN's are 2.22 Å apart.", "r²SCAN": 0.171, "PBEsol": 0.12, "RPBE": 0.123}, {"member": "Mg (in place of Al)", "note": "r²SCAN's are 1.96 Å apart. Its own record lists doubts.", "r²SCAN": 0.221, "PBEsol": 0.183, "RPBE": 0.199}, {"member": "Mn (in place of Al)", "note": "r²SCAN's are 2.06 Å apart. Its own record lists doubts.", "r²SCAN": -0.332, "PBEsol": -0.394, "RPBE": -0.354}, {"member": "Mo (in place of Al)", "note": "r²SCAN's are 2.19 Å apart. Its own record lists doubts.", "r²SCAN": -0.706, "PBEsol": -0.67, "RPBE": -0.657}, {"member": "N (between the sites)", "note": "r²SCAN's are 2.44 Å apart. Its own record lists doubts.", "r²SCAN": -0.095, "PBEsol": -0.107, "RPBE": -0.102}, {"member": "O (between the sites)", "note": "r²SCAN's are 2.34 Å apart. Its own record lists doubts.", "r²SCAN": 0.104, "PBEsol": 0.069, "RPBE": 0.067}, {"member": "P (in place of Al)", "note": "r²SCAN's are 2.70 Å apart.", "r²SCAN": -0.267, "PBEsol": -0.303, "RPBE": -0.187}, {"member": "Ru (in place of Al)", "note": "r²SCAN's are 2.23 Å apart. Its own record lists doubts.", "r²SCAN": -0.728, "PBEsol": -0.706, "RPBE": -0.672}, {"member": "S (off-centre in a vacancy of Al)", "note": "r²SCAN's are 2.79 Å apart. Its own record lists doubts.", "r²SCAN": 0.139, "PBEsol": 0.034, "RPBE": 0.126}, {"member": "Si (in place of Al)", "note": "r²SCAN's are 1.88 Å apart. Its own record lists doubts.", "r²SCAN": -0.456, "PBEsol": -0.409, "RPBE": -0.421}, {"member": "Ta (in place of Al)", "note": "r²SCAN's are 2.16 Å apart. Its own record lists doubts.", "r²SCAN": -0.578, "PBEsol": -0.532, "RPBE": -0.536}, {"member": "Ti (in place of Al)", "note": "r²SCAN's are 2.04 Å apart. Its own record lists doubts.", "PBEsol": -0.154, "RPBE": -0.161}, {"member": "W (in place of Al)", "note": "r²SCAN's are 2.18 Å apart. Its own record lists doubts.", "r²SCAN": -0.805, "PBEsol": -0.743, "RPBE": -0.736}]}]}